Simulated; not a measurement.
{"formula": "C12H8CuN4S2", "space_group": "C2/c", "property": "refractive index and optical absorption", "method": {"name": "r²SCAN+rVV10 by independent particles, moved to HSE06's gap, without excitons, local fields, phonons or spin–orbit coupling", "program": "dft", "known_error": "We have no test on magnets, and in our tests on 54 other crystals with direct gaps over 1.2 eV, it missed the refractive index measured below the gap by 3% on average."}, "notes": ["The onsets share the error of HSE06's gap. In our tests on 44 magnetic insulators of 3d metals, HSE06 missed the measured gap, mostly an edge of absorption, by 0.7 eV on average, and was usually too wide.", "Coordinates of k are in the reciprocal axes of the conventional cell.", "The remaining notes are on the crystal's structure and ground state.", "Without a U, the gap in r²SCAN+rVV10 of a compound with moments on an open d shell can be several times too narrow.", "r²SCAN+rVV10 can choose the wrong magnetic order, or give one to a crystal that really has none."], "caution": "Some of these results are doubtful; see the notes after them.", "values": {"refractive_index_at_long_wavelengths": 1.88, "electronic_permittivity": 3.53, "refractive_index_at_589_nm": 1.94, "refractive_index_at_589_nm_by_polarisation": {"at 33° from c": 1.68, "along b": 1.99, "at 36° from a": 2.12}, "birefringence_at_long_wavelengths": 0.399, "birefringence_at_589_nm": 0.434, "abbe_number": 17, "onset_of_direct_absorption_at_1_per_μm_eV": 3.0, "onset_above_band_gap_eV": 0.03, "onset_of_direct_absorption_at_10_per_μm_eV": 4.64, "direct_absorption_at_589_nm_per_μm": 0, "efficiency_of_an_ideal_solar_cell_0.5_μm_thick_by_direct_absorption_percent": 3.1}, "structure": {"cell": {"a": 7.904, "b": 15.323, "c": 10.249, "beta": 93.5}, "sites": [["Cu", "4e", 0, 0.1033, 0.25], ["C", "8f", 0.0863, 0.2821, 0.2798], ["C", "8f", 0.0895, 0.2334, 0.6131], ["C", "8f", 0.1582, 0.1508, 0.6337], ["C", "8f", 0.1777, 0.3572, 0.3124], ["C", "8f", 0.1954, 0.0272, 0.9325], ["C", "8f", 0.1883, 0.3057, 0.646], ["N", "8f", 0.1325, 0.0201, 0.3533], ["N", "8f", 0.1532, 0.2021, 0.3021], ["H", "8f", 0.0386, 0.2419, 0.9289], ["H", "8f", 0.0852, 0.0929, 0.6088], ["H", "8f", 0.1226, 0.4212, 0.2961], ["H", "8f", 0.1419, 0.3716, 0.6305], ["S", "8f", 0.2212, 0.4064, 0.9592]], "relaxed_in": "r²SCAN+rVV10", "starting_structure": "a measured one from the Crystallography Open Database"}, "ground_state": {"method": "r²SCAN+rVV10", "program": "dft", "energy_above_hull_meV_per_atom": 237, "magnetic_order": "ferromagnetic", "kind_of_order_is_decided_in_this_method": false}, "notes_on_the_results": {"notes": ["Every transition is moved up by 1.58 eV, which makes the least direct gap 3.00 eV, as in HSE06. The band gap in HSE06 is 2.97 eV, and without a phonon or the flip of a spin nothing is absorbed between the two.", "The transition across r²SCAN+rVV10's least direct gap, at a point near k = (0.29, 0.38, −0.44), is weak: its Kane energy 2|p|²/m is 0.03 eV, as a mean over polarisations. That is summed over the 2 transitions within about 0.03 eV of the lowest. The first transition at that point whose mean Kane energy is 1 eV or more lies 1.93 eV higher.", "The polarisations' onsets lie close together: their spread, from where one reaches 1 per μm to where all do, is 0.01 eV.", "Up to 10 eV, the mean ε₂, smoothed by 0.1 eV, has peaks of 0.60 at 4.2 eV, 3.2 at 4.9 eV, 3.6 at 6.4 eV and 8.6 at 7.1 eV.", "Sunlight (AM1.5G) offers 2.0 mA/cm² above the band gap of 2.97 eV, of which a film 500 nm thick on a mirror, with no reflection at its front, absorbs 1.3. With only the radiative loss of a perfect absorber with that gap, a film's efficiency would be 3.1%. That is as uncertain as the absorption near the edge.", "The shift exceeds the gap that it corrects, so the strength of the absorption near the edge is uncertain. Where that absorption is strong, the index is uncertain too, even at long wavelengths. In a magnet one shift for all transitions is crude, and those within an ion's own shell, which colour many such crystals, are missing. Local fields, which are strong in a molecule or a molecular ion, would lower the index most along its bonds, and can halve the birefringence.", "The remaining notes are on the crystal's structure and ground state.", "Its volume ends 6% smaller than in the measured structure from which it began. The calculation leaves out thermal and zero-point expansion.", "The magnetic order is undecided, since the lowest states are too close to rank with confidence."]}, "run_times": {"this_property": ["HSE06 single point with band energies (54 atoms, 12 k-points, bands at 6 k-points, spin-polarised): 2.2 min on 16 vCPUs (Intel Xeon).", "r²SCAN+rVV10 single point with independent-particle optics (54 atoms, 72 k-points, 36-point k-mesh for the optics, 250 bands, k·p interpolation between the k-points, spin-polarised): 4.6 min on 16 vCPUs (Intel Xeon).", "r²SCAN+rVV10 single point with independent-particle optics (54 atoms, 72 k-points, 1 k-point for the optics, 66 empty bands, spin-polarised): 2.9 min on 16 vCPUs (Intel Xeon).", "Together these used 2.6 vCPU-hours."]}}